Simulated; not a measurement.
{"formula": "ZrTe", "space_group": "Pnma", "property": "electron–phonon coupling and superconductivity", "method": {"name": "Harmonic phonons and their coupling to the electrons by linear response in PBEsol, with spin–orbit coupling, and then the isotropic Eliashberg equations, with an assumed μ* of 0.13, the conventional value (arXiv:cond-mat/9604124), which we take at the phonons' root mean square energy", "program": "dft", "known_error": "In our tests on 11 heavy superconductors it gave 0.4 to 3.4 times the measured transition temperatures, and typically 0.8 times."}, "notes": ["The mesh of phonons stands for a supercell 11 Å wide. The electrons' smearing of 0.4 eV, with which the phonons were calculated, can hide a weak charge-density wave. For the sums over the Fermi surface, the phonons and their coupling were interpolated onto a much denser mesh.", "A transition temperature of zero means that none was found down to 0.1 K.", "It's in PBEsol since the DFT code's linear response in r²SCAN doesn't take spin–orbit coupling.", "The remaining notes are on the crystal's structure and ground state.", "A real form can lie above another if it is made at high pressure or temperature. DFT can also misrank two forms, as r²SCAN puts rutile above anatase, and hcp Co above bcc."], "caution": "Some of these results are doubtful; see the notes after them.", "structure": {"cell": {"a": 7.438, "b": 3.812, "c": 6.993}, "sites": [["Zr", "4c", 0.0076, 0.25, 0.1876], ["Te", "4c", 0.2087, 0.25, 0.5752]], "relaxed_in": "r²SCAN", "starting_structure": "a measured one from the Crystallography Open Database"}, "values": {"electron_phonon_coupling_lambda": 0.29, "lambda_by_the_element_that_moves": {"Zr": 0.15, "Te": 0.14}, "three_lowest_branches_share_of_lambda_percent": 28, "most_strongly_coupled_share_of_the_zone_that_gives_half_of_lambda_percent": 39, "superconducting_temperature_K": 0.0, "superconducting_temperature_at_other_mu_star_K": {"0.10": 0, "0.16": 0}, "superconducting_temperature_anisotropic_K": 0.0, "sommerfeld_coefficient_with_phonon_enhancement_mJ_per_K2_per_mol_of_formula_units": 2.7, "states_of_both_spins_at_fermi_level_per_eV_per_atom": 0.44, "plasma_energy_eV": 2.2, "root_mean_square_fermi_speed_1e6_m_per_s": 0.31, "coupling_weighted_logarithmic_mean_phonon_energy_meV": 14, "coupling_weighted_root_mean_square_phonon_energy_meV": 17, "lambda_times_mean_square_phonon_energy_meV2": 86, "phonon_energy_below_which_half_of_lambda_lies_meV": 15, "highest_phonon_energy_meV": 28}, "ground_state": {"method": "r²SCAN", "program": "dft", "energy_above_hull_meV_per_atom": 25, "magnetic_order": "none"}, "notes_on_the_results": {"notes": ["The values aren't for the structure given, but for the one to which it relaxes again in PBEsol without spin–orbit coupling, where its volume is 4.2% smaller.", "With an eighth of the points on the mesh for the Fermi surface, λ comes out 2% higher. The full mesh's density of states is within 3% of the converged one. The phonons' own mesh wasn't refined. At q = (0, 0.5, 0), q = (0, 0.5, 0.5), q = (0.5, 0, 0), q = (0.5, 0, 0.5), q = (0.5, 0.5, 0) and q = (0.5, 0.5, 0.5) in the reciprocal axes of the cell that is given, where a distortion would double the primitive cell, the phonons are merely interpolated, so an instability there could be missed.", "The remaining notes are on the crystal's structure and ground state.", "The crystal lies 25 meV per atom above another structure of this formula, a measured one (COD 1541211) in space group P-6m2."]}, "run_times": {"this_property": ["PBEsol single point, 2 runs (8 atoms): 5 s (54 k-points) and 20 s (450 k-points) on 4 vCPUs (AMD EPYC).", "PBEsol relaxation (8 atoms, 192 k-points, 6 steps): 20 s on 4 vCPUs (AMD EPYC).", "PBEsol+SOC DFPT electron–phonon coupling with its ground state, Boltzmann resistivity and Eliashberg equations (8 atoms, 324 k-points, 12-point q-mesh, 6,144-point fine k- and q-mesh): 9.0 h on 60 vCPUs (Intel Xeon).", "Together these used 539 vCPU-hours."]}}